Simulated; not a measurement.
{"formula": "YSbTe", "space_group": "P4/nmm", "property": "relaxed structure and formation energy", "method": {"name": "r²SCAN+rVV10", "program": "dft"}, "notes": ["A learned potential took the relaxation's first steps, and DFT finished it. No distortion of lower symmetry was looked for, except any that an order of spins or orbitals brings, so the crystal may be unstable against one.", "The hull is built from a list of measured and predicted phases of these elements, in the same method. Most of those were relaxed by a learned potential and then loosely by DFT, which in a few left the potential's cell as it was.", "In our tests the cohesive energies of 22 transition metals missed by 0.4 eV per atom on average, and a compound carries its elements' errors in proportion.", "The formation energy is relative to hcp Y (ferromagnetic in r²SCAN+rVV10, unlike the real metal; the moments lower that metal by about 40 meV per Y atom), rhombohedral Sb and trigonal Te."], "values": {"formation_energy_eV_per_atom": -1.306, "energy_above_hull_meV_per_atom": 0, "cohesive_energy_eV_per_atom": 4.52, "band_gap_eV": 0.0, "states_at_fermi_level_per_eV_per_atom": null, "unenhanced_sommerfeld_coefficient_mJ_per_K2_per_mol_of_atoms": null, "density_g_per_cm3": 6.7, "volume_Å3_per_atom": 27.93, "magnetic_order": "none", "formation_energy_with_spin_orbit_eV_per_atom": -1.301, "band_gap_with_spin_orbit_eV": 0.0, "states_at_fermi_level_with_spin_orbit_per_eV_per_atom": null, "dimensions_of_bonding": 3, "is_polar": false, "nearest_neighbours_Å": {"Sb–Sb": 3.01, "Y–Te": 3.15}, "neighbours": {"Y": "5 Te (4 at 3.15 and 1 at 3.22 Å) and 4 Sb at 3.33 Å", "Sb": "4 Sb at 3.01 Å and 4 Y at 3.33 Å", "Te": "5 Y (4 at 3.15 and 1 at 3.22 Å) [TeY₅ square pyramid]"}, "lowest_mixture_of_other_formulas": [{"formula": "Y2Te3", "space_group": "Fddd", "share_of_atoms": 0.556, "formation_energy_eV_per_atom": -1.685, "structure_is_from": "the Materials Project"}, {"formula": "YSb", "space_group": "Fm-3m", "share_of_atoms": 0.222, "formation_energy_eV_per_atom": -1.405, "structure_is_from": "the Materials Project"}, {"formula": "Sb", "share_of_atoms": 0.222}], "energy_above_that_mixture_meV_per_atom": -57}, "structure": {"origin_choice": 2, "cell": {"a": 4.253, "c": 9.264}, "sites": [["Y", "2c", 0.25, 0.25, 0.2761], ["Sb", "2a", 0.75, 0.25, 0], ["Te", "2c", 0.25, 0.25, 0.6236]], "relaxed_in": "r²SCAN+rVV10", "before_relaxation": {"source": "a calculated one from the Alexandria database", "space_group": "P4/nmm", "origin_choice": 2, "cell": {"a": 4.281, "c": 9.3}, "sites": [["Y", "2c", 0.25, 0.25, 0.2748], ["Sb", "2a", 0.75, 0.25, 0], ["Te", "2c", 0.25, 0.25, 0.6234]]}}, "notes_on_the_results": {"notes": ["Its filled and empty bands overlap or come close between the points of the k-mesh that was tried first. So its energy is from a series of denser meshes, the last two of which agree within 1 meV per atom.", "The values with spin–orbit coupling rest on a further run, with no atom moved. All the others leave it out. Its states at the Fermi level have no value with spin–orbit coupling, since the further runs, on their own k-points, don't agree well enough with the ground state.", "Through its 5 Te, Y shares edges with 8 Y, and corners with 4 Y (Y–Te–Y 146°). That count leaves out Sb.", "The relaxed crystal is itself among the listed phases, one built by analogy with a form of SmSbTe.", "No moments survive from a start with parallel spins.", "It has no gap, as the valence and conduction bands overlap, by at least 0.37 eV.", "With spin–orbit coupling it has no gap, as the valence and conduction bands overlap by at least 0.38 eV. Without it there is none, as they overlap by at least 0.37 eV. The two overlaps come from different k-points, so a change in them needn't all be the coupling's.", "No value is given for the states at the Fermi level or the Sommerfeld coefficient, since the states vary too steeply with energy there for an average to describe them."], "on_the_method": {"known_error": "On compounds with a large volume per atom in our tests, it missed measured formation enthalpies by 0.06 eV per atom and volumes by 1.7% on average. Its competing phases and elements may have used any of our builds. Put on one zero, their energies agreed within 0.13 meV per atom in nine of ten, but about one magnetic run in fifty ended in another state."}}, "run_times": {"relaxation_and_ground_state": ["The learned potential PET-MAD, first guess at the structure, which DFT may not use (6 atoms): 17 s on 4 vCPUs (AMD EPYC).", "r²SCAN+rVV10 single point, 5 runs (6 atoms): from 5 s (64 k-points, light settings) to 9 s (64 k-points, spin-polarised) on 4 vCPUs (AMD EPYC), summing to 35 s.", "r²SCAN+rVV10 relaxation, 2 runs (6 atoms): 10 s (100 k-points, 5 steps) and 12 s (216 k-points, 4 steps) on 4 vCPUs (AMD EPYC).", "r²SCAN+rVV10 single point with band energies, 3 runs (6 atoms, 128 k-points): from 7 s (bands at 22 k-points) to 10 s (bands at 92 k-points) on 4 vCPUs (AMD EPYC), summing to 25 s.", "r²SCAN+rVV10 single point with band energies (6 atoms, 128 k-points, bands at 417 k-points): 11 s on 16 vCPUs (AMD EPYC).", "r²SCAN+rVV10 single point, 5 runs (6 atoms): from 30 s (512 k-points) to 98 s (7,938 k-points) on 4 vCPUs (Intel Xeon), summing to 4.8 min.", "r²SCAN+rVV10 relaxation (6 atoms, 512 k-points, 4 steps): 18 s on 4 vCPUs (Intel Xeon).", "r²SCAN+rVV10 relaxation (6 atoms, 7,938 k-points, 3 steps): 86 s on 16 vCPUs (Intel Xeon).", "r²SCAN+rVV10 single point with band energies, 4 runs (6 atoms, 294 k-points): from 13 s (bands at 32 k-points) to 36 s (bands at 415 k-points) on 4 vCPUs (Intel Xeon), summing to 94 s.", "r²SCAN+rVV10 single point with density of states (6 atoms, 128 k-points, 1,024-point k-mesh for the density of states): 30 s on 4 vCPUs (Intel Xeon).", "r²SCAN+rVV10+SOC single point with density of states (6 atoms, 128 k-points, 1,024-point k-mesh for the density of states): 2.8 min on 4 vCPUs (Intel Xeon).", "r²SCAN+rVV10+SOC single point with band energies (6 atoms, 128 k-points, bands at 13 k-points): 16 s on 4 vCPUs (Intel Xeon).", "Together these used 73 vCPU-minutes."]}}